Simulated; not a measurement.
{"formula": "CaSn2O5", "space_group": "Cmcm", "property": "orbital make-up of the electronic states", "method": {"name": "r²SCAN, with Löwdin's projections of the states", "program": "our DFT code", "known_error": "In our tests on 61 crystals, our DFT code and VASP agreed within 0.05 eV on a centre and 1 point on a share nine times in ten, but another choice of orbitals often changes a share by 10 to 60% of itself, and typically moves a centre by 0.1 eV, or by 0.3 for an early metal's d and 0.7 for a metal's p."}, "notes": ["Our DFT code projects the states on free atoms' orbitals, made orthogonal by Löwdin's method, and our own script averages over energy, so counts and shares are approximate.", "A shell's centre is the mean energy of the middle 80% of its filled states, over all its element's atoms, and its marks are the means around their 10% and 90% points. Its count includes its share of the bonds, so a formally empty shell has one too.", "What a shell has below the lowest energy that is counted, as in the 2s bands of N, O and F, is left out, so its count can be short.", "Energies are from the valence-band top, and states are counted down to −12 eV, or −17 for Sn 5s. A shell may have gaps between its marks, so its centre is a mean and needn't be a level. Weight in a distant band can pull a mark far out, and the centre too.", "The shares of the highest filled and the lowest empty state are means over any states that are degenerate with them. Those within 0.3 eV can differ, since a flatter band nearby can outweigh that state.", "The empty d shell of Ca is projected on for the shares, and not for the counts.", "The d shell of Ca is wide enough to take in part of the neighbours' states, so its weight in the filled states can be too high.", "These states are calculated without spin–orbit coupling, which would split Sn 5p.", "The remaining notes are on the crystal's structure and ground state.", "The gap of an oxide of Zn, Cd, In or tetravalent Sn in r²SCAN is often half the real one."], "caution": "Some of these results are doubtful; see the notes after them.", "values": {"filled_shells": {"Sn 5s": {"electrons_per_atom": 0.7, "centre_eV": -6.08, "lower_mark_eV": -9.3, "upper_mark_eV": -3.9}, "Sn 5p": {"electrons_per_atom": 0.9, "centre_eV": -3.25, "lower_mark_eV": -4.8, "upper_mark_eV": -1.7}, "O 2p": {"electrons_per_atom": 5.1, "centre_eV": -1.77, "lower_mark_eV": -4.7, "upper_mark_eV": -0.4}}, "shares_within_0.3_eV_of_the_valence_band_top_percent": {"O 2p": 95, "Ca 3d": 3, "the rest": 2}, "shares_within_0.3_eV_of_the_conduction_band_bottom_percent": {"Sn 5s": 40, "O 2p": 15, "Sn 5p": 3, "the rest": 42}, "shares_of_the_highest_filled_state_percent": {"O 2p": 94, "Ca 3d": 3, "the rest": 2}, "shares_of_the_lowest_empty_state_percent": {"Sn 5s": 40, "O 2p": 11, "Sn 5p": 3, "the rest": 46}}, "structure": {"cell": {"a": 3.946, "b": 10.77, "c": 10.73}, "sites": [["Ca", "4c", 0, 0.1931, 0.25], ["Sn", "8f", 0, 0.1321, 0.5629], ["O", "4c", 0, 0.8034, 0.25], ["O", "8f", 0, 0.0475, 0.1088], ["O", "8f", 0, 0.3068, 0.0524]], "relaxed_in": "r²SCAN", "starting_structure": "a calculated one from the Alexandria database"}, "ground_state": {"method": "r²SCAN", "program": "our DFT code", "energy_above_hull_meV_per_atom": 98, "magnetic_order": "none"}, "notes_on_the_results": {"notes": ["The rest of the states lies in shells that aren't named, such as most elements' outer s, or in no orbital, as between the atoms. At the conduction-band bottom it is so large that the named shells are a poor description. Most metals' empty p shells aren't projected on, so their neighbours' counts and shares take in part of that weight.", "The remaining notes are on the crystal's structure and ground state.", "Another structure of this formula, one built by analogy in space group P-1, lies 29 meV per atom below the crystal."]}, "run_times": {"this_property": ["Our DFT code, r²SCAN single point with density of states, 2 runs (16 atoms, 147 k-points, 1,350-point k-mesh for the density of states): 29 to 32 s each on 16 vCPUs (AMD EPYC).", "Of these, the runs added for the analysis of the shells (methods run: r²SCAN) used 7.7 vCPU-minutes.", "Of these, the runs added for the analysis of the band edges (methods run: r²SCAN) used 8.5 vCPU-minutes.", "A calculation may also rest on runs that weren't added for it."]}}